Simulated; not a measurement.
{"formula": "BaAgPb2F8", "space_group": "P-1", "property": "altermagnetism and spin splitting", "method": {"name": "r²SCAN", "program": "dft", "known_error": "Its classing of a given order agreed with a second analysis for all 137 antiferromagnets in our tests, so it is as sure as the calculated order and structure."}, "notes": ["The values leave out spin–orbit coupling.", "The remaining notes are on the crystal's structure and ground state.", "r²SCAN can choose the wrong magnetic order, or give one to a crystal that really has none."], "caution": "The crystal's structure or ground state is in some doubt; see the notes after the results.", "structure": {"cell": {"a": 4.274, "b": 5.918, "c": 8.282, "alpha": 86.66, "beta": 87.16, "gamma": 85.93}, "sites": [["Ag", "1a", 0, 0, 0], ["Ba", "1b", 0, 0, 0.5], ["Pb", "2i", 0.4845, 0.4935, 0.7589], ["F", "2i", 0.022, 0.3159, 0.26], ["F", "2i", 0.0517, 0.189, 0.7801], ["F", "2i", 0.4096, 0.7744, 0.9649], ["F", "2i", 0.4874, 0.2651, 0.4934]], "relaxed_in": "r²SCAN", "starting_structure": "a calculated one from the Alexandria database"}, "values": {"is_altermagnet": false, "largest_spin_moment_within_a_sphere_μB": 0.56}, "ground_state": {"method": "r²SCAN", "program": "dft", "energy_above_hull_meV_per_atom": 42, "magnetic_order": "antiferromagnetic"}, "notes_on_the_results": {"notes": ["In the calculated order, spins are parallel out to 4.27 Å, and opposed in all of the Ag–Ag pairs at 5.92 Å and in all at 7.05 Å. The real crystal's pattern can be another.", "It isn't an altermagnet, since a translation takes one spin's atoms to the other's, which makes the two spins' bands the same at every k-point. None of the orders that were searched is one.", "The remaining notes are on the crystal's structure and ground state.", "Without a U, the gap in r²SCAN of a compound with moments on an open d shell can be several times too narrow."]}}